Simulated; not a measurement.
{"formula": "Rb2U3NbO12", "space_group": "C2/m", "property": "refractive index and optical absorption", "method": {"name": "r²SCAN+U by independent particles, moved to HSE06's gap, without excitons, local fields, phonons or spin–orbit coupling", "program": "dft", "known_error": "We have no test on magnets, and in our tests on 54 other crystals with direct gaps over 1.2 eV, it missed the refractive index measured below the gap by 3% on average."}, "notes": ["In a magnet one shift for all transitions is crude, and those within an ion's own shell, which colour many such crystals, are missing. With uranium, spin–orbit coupling could lower the edge by anything from almost nothing to about 1.2 eV, and no value from this spectrum is corrected for that. If p, d or f levels of uranium form a band edge, spin–orbit coupling mixes them, which can brighten a weak or forbidden transition, though not one that parity forbids, and can shrink the spread between polarisations. r²SCAN+U misplaces the f levels of uranium, so the transitions from or to them are unreliable.", "Spin–orbit coupling, which is left out, splits a partly filled f shell, and may change the gap and this spectrum markedly.", "The onsets share the error of HSE06's gap. We have no test on such magnets, and in our tests on four magnetic dioxides of actinides HSE06 missed the measured gap by 0.3 eV on average.", "The remaining notes are on the crystal's structure and ground state.", "The ground state's moments on uranium are the spins alone, without the orbital moments that spin–orbit coupling brings. The real moments on uranium, and their order, may be quite different, or they may vanish.", "In our tests on UO₂, CeO₂ and CeF₃, the gap in r²SCAN+U was about 1 to 3 eV too narrow (against the measured gaps in Chen and Kaltsoyannis, J. Phys. Chem. C 126, 11426, 2022; Lukens et al., Chemical Science, 2023; and Itoh et al., Journal of Luminescence, 2009).", "With spin–orbit coupling a gap in r²SCAN+U is usually too narrow, so it needn't be nearer the real one than the gap without.", "r²SCAN+U can choose the wrong magnetic order, or give one to a crystal that really has none.", "With a U, an order of the f orbitals can distort a crystal far more than it really does."], "caution": "Some of these results are doubtful; see the notes after them.", "values": {"refractive_index_at_long_wavelengths": 1.98, "electronic_permittivity": 3.94, "refractive_index_at_589_nm": 2.05, "refractive_index_at_589_nm_by_polarisation": {"at 52° from a": 2.04, "along b": 2.05, "at 19° from c": 2.06}, "birefringence_at_long_wavelengths": 0.016, "birefringence_at_589_nm": 0.016, "abbe_number": 20, "onset_of_direct_absorption_at_1_per_μm_eV": 2.86, "onset_above_band_gap_eV": 0.03, "onset_of_direct_absorption_at_10_per_μm_eV": 4.38, "direct_absorption_at_589_nm_per_μm": 0, "efficiency_of_an_ideal_solar_cell_0.5_μm_thick_by_direct_absorption_percent": 1.3}, "structure": {"cell": {"a": 13.18, "b": 7.933, "c": 7.621, "beta": 123.56}, "sites": [["Rb", "4i", 0.3425, 0, 0.0615], ["U", "2a", 0, 0, 0], ["U", "4f", 0.25, 0.25, 0.5], ["Nb", "2c", 0, 0, 0.5], ["O", "4i", 0.0634, 0, 0.8032], ["O", "4i", 0.3164, 0, 0.5632], ["O", "8j", 0.1209, 0.1776, 0.5583], ["O", "8j", 0.1335, 0.1966, 0.1846]], "relaxed_in": "r²SCAN+U (U = 1 eV on uranium)", "starting_structure": "a calculated one from the Alexandria database"}, "ground_state": {"method": "r²SCAN+U", "program": "dft", "energy_above_hull_meV_per_atom": 44, "magnetic_order": "antiferromagnetic", "kind_of_order_is_decided_in_this_method": false}, "notes_on_the_results": {"notes": ["Every transition is moved up by 1.39 eV, which makes the least direct gap 2.84 eV, as in HSE06. That is also its band gap.", "The transition across r²SCAN+U's least direct gap is forbidden or nearly so: its Kane energy 2|p|²/m is under 0.01 eV. The first transition at that point whose mean Kane energy is 1 eV or more lies 1.89 eV higher.", "Some polarisation reaches 1 per μm at 2.84 eV, but from 2.94 to 4.09 eV none does, and only at 4.17 eV do they all. The first polarisation lies at 52° from c and the last at 53° from c, 1° apart. In between, the strongest absorption falls back to 0.01 per μm, at 3.04 eV.", "Up to 10 eV, the mean ε₂, smoothed by 0.1 eV, has peaks of 4.2 at 5.6 eV and 4.4 at 7.2 eV.", "Sunlight (AM1.5G) offers 2.8 mA/cm² above the band gap of 2.84 eV, of which a film 500 nm thick on a mirror, with no reflection at its front, absorbs 0.6. With only the radiative loss of a perfect absorber with that gap, a film's efficiency would be 1.3%.", "A weaker band lies below the main absorption, and the onset at 1 per μm may be either's.", "The remaining notes are on the crystal's structure and ground state.", "The crystal's relaxation began in space group R-3m with 18 atoms in the primitive cell, and didn't keep that symmetry.", "The magnetic order is undecided, since the lowest states are too close to rank with confidence. The spins lie 7.6 Å or more apart and hardly couple, so they would be paramagnetic at all but the lowest temperatures.", "The ground state's band edges weren't searched for again with spin–orbit coupling, so its gap with that may be too wide."]}, "run_times": {"this_property": ["HSE06 single point with band energies, 2 runs (36 atoms, 15 k-points, bands at 5 k-points, spin-polarised): 9.3 to 16 min each on 32 vCPUs (Intel Xeon).", "PBEsol+U single point, 2 runs (36 atoms, 4 k-points, spin-polarised): 53 to 61 s each on 4 vCPUs (Intel Xeon).", "PBEsol+U search for the lowest filling of the orbitals (36 atoms, 4 k-points, spin-polarised, light settings): 3.6 min on 4 vCPUs (Intel Xeon).", "r²SCAN+U single point with independent-particle optics, 2 runs (36 atoms, 64 k-points, spin-polarised): 2.8 min (1 k-point for the optics, 131 empty bands) and 43 min (212 empty bands, k·p interpolation between the k-points) on 16 vCPUs.", "Together these used 26 vCPU-hours."]}}